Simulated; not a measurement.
{"formula": "CsGdCrS3", "space_group": "Cmcm", "property": "band gap", "method": {"name": "HSE06, without phonons or spin–orbit coupling", "program": "dft", "known_error": "In our tests on 44 magnetic insulators of 3d metals, HSE06 missed the measured gap, mostly an edge of absorption, by 0.7 eV on average, and was usually too wide."}, "notes": ["Whether the gap is direct is judged in the zone of the magnetic cell, which is twice as large as the crystal's primitive cell and folds its bands.", "HSE06 can open a false gap in a magnetic chalcogenide, pnictide or intermetallic compound of V, Cr, Fe, Co or Ni that is really a metal, or make a real gap far too wide: in one of our tests three times the measured one.", "HSE06 with spin–orbit coupling isn't set up here for magnets.", "The remaining notes are on the crystal's structure and ground state.", "r²SCAN+rVV10 can choose the wrong magnetic order, or give one to a crystal that really has none.", "r²SCAN puts the magnetic metals Cr, Fe and Co too low in energy beside many of their compounds, so this crystal's energy above the hull may be too high."], "caution": "The crystal's structure or ground state is in some doubt; see the notes after the results.", "structure": {"cell": {"a": 4.108, "b": 14.737, "c": 10.858}, "sites": [["Cs", "4c", 0, 0.2709, 0.25], ["Gd", "4a", 0, 0, 0], ["Cr", "4c", 0, 0.5523, 0.25], ["S", "4c", 0, 0.9693, 0.25], ["S", "8f", 0, 0.3804, 0.5543]], "relaxed_in": "r²SCAN+rVV10", "starting_structure": "a guess, made by putting other elements into a known structure and scaling its cell"}, "values": {"band_gap_eV": 2.19, "gap_type": "indirect", "least_direct_gap_eV": 2.23, "band_gap_with_spin_orbit_eV": null}, "ground_state": {"method": "r²SCAN+rVV10", "program": "dft", "energy_above_hull_meV_per_atom": 64, "band_gap_eV": 0.72, "magnetic_order": "antiferromagnetic"}, "notes_on_the_results": {"notes": ["The remaining notes are on the crystal's structure and ground state.", "In its magnetic order, a distortion shifts atoms by up to 0.01 Å, which is averaged out in the structure that is given."]}, "run_times": {"this_property": ["HSE06 single point with band energies (24 atoms, 12 k-points, bands at 6 k-points, spin-polarised): 79 s on 32 vCPUs (Intel Xeon)."]}}